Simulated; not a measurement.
{"formula": "Y3MgIr2", "space_group": "P4/mmm", "property": "electric field gradients and quadrupole couplings", "method": {"name": "r²SCAN", "program": "dft", "known_error": "These runs use's own PAW data, which differ from the ground state's."}, "notes": ["The gradients are for atoms at rest. Vzz is the tensor's principal value of largest size. A coupling is the size of eQVzz/h, for the isotope's tabulated quadrupole moment Q (Stone, IAEA, INDC(NDS)-0833, 2021). A site's number counts its element's sites in the structure's order.", "Spin–orbit coupling is left out, which can move the gradients at and beside Ir. In our tests it moved some heavy elements' by next to nothing, and Bi's in Bi₂Se₃ by over half."], "caution": "Some of these results are doubtful; see the notes after them.", "structure": {"cell": {"a": 3.478, "c": 11.177}, "sites": [["Y", "1a", 0, 0, 0], ["Y", "2g", 0, 0, 0.2962], ["Mg", "1d", 0.5, 0.5, 0.5], ["Ir", "2h", 0.5, 0.5, 0.1554]], "relaxed_in": "r²SCAN", "starting_structure": "a calculated one from the Open Quantum Materials Database"}, "values": {"sites": {"Y1": {"Vzz_1e21_V_per_m2": 1.27, "asymmetry": 0.0}, "Y2": {"Vzz_1e21_V_per_m2": 2.24, "asymmetry": 0.0}, "Mg": {"Vzz_1e21_V_per_m2": 0.86, "asymmetry": 0.0, "isotope": "25Mg", "quadrupole_coupling_size_MHz": 4.13, "highest_NQR_line_MHz": 1.24}, "Ir": {"Vzz_1e21_V_per_m2": -5.07, "asymmetry": 0.0, "Vzz_axis": "along c", "isotope": "191Ir", "quadrupole_coupling_size_MHz": 99.9, "highest_NQR_line_MHz": 50.0}}}, "ground_state": {"method": "r²SCAN", "program": "dft", "energy_above_hull_meV_per_atom": 97, "magnetic_order": "none"}, "notes_on_the_results": {"notes": ["At Ir, a coarser mesh of k-points changes the gradient by 7%.", "By Löwdin's projections in the DFT code, Ir's d orbitals hold 8.15 electrons, and dxy + dx²−y² − (dxz + dyz)/2 − dz² is +0.01, with z along the axis of Vzz. These counts move charge from anions to cations, so they compare only between sites with like neighbours, and to about 0.03 electron. A positive imbalance makes Vzz more positive, but uneven p orbitals, which aren't counted, often outweigh it.", "The gradient at Ir is less sure than the known error says.", "At Y1, Y2 and Mg, a coarser mesh of k-points may change the gradient by up to a quarter, or by 0.04 × 10²¹ V/m² where it is small."]}, "run_times": {"this_property": ["r²SCAN single point with electric field gradients (6 atoms, 2,890 k-points): 74 s on 4 vCPUs (Intel Xeon).", "r²SCAN single point with electric field gradients on a coarser k-mesh as a check (6 atoms, 1,296 k-points): 16 s on 4 vCPUs (Intel Xeon).", "r²SCAN single point (6 atoms, 600 k-points): 15 s on 4 vCPUs (Intel Xeon).", "Together these used 7.0 vCPU-minutes."]}}